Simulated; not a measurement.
{"formula": "Sc4Co2Au", "space_group": "R-3m", "property": "a calculation that gave no result", "of": {"calculation": "the spins' linear response", "settings": {"transition": "Néel", "functional": "r2SCAN"}}, "method": {"name": "the spins' linear response, for the crystal as relaxed in r²SCAN", "program": "dft"}, "notes": ["The remaining notes are on the crystal's structure and ground state.", "r²SCAN puts the magnetic metals Cr, Fe and Co too low in energy beside many of their compounds, so one that has been made can seem unstable, most of all where that element is among its competing phases.", "r²SCAN can give a metal moments that are too large, or that the real one lacks, and can choose the wrong order."], "caution": "The crystal's structure or ground state is in some doubt; see the notes after the results.", "structure": {"cell": {"a": 4.518, "c": 21.713}, "sites": [["Sc", "6c", 0, 0, 0.1315], ["Sc", "6c", 0, 0, 0.3838], ["Co", "6c", 0, 0, 0.2539], ["Au", "3a", 0, 0, 0]], "relaxed_in": "r²SCAN", "starting_structure": "a guess, made by putting other elements into a known structure and scaling its cell"}, "ground_state": {"method": "r²SCAN", "program": "dft", "energy_above_hull_meV_per_atom": 156, "magnetic_order": "antiferromagnetic"}, "notes_on_the_results": {"notes": ["The calculation in r²SCAN gave no ordering temperature. The response couldn't be completed, as happens where a moment dies on the finer mesh or the state is unstable, so there are no values.", "The remaining notes are on the crystal's structure and ground state.", "In its magnetic order, a distortion strains the crystal by up to 0.4% and shifts atoms by up to 0.02 Å, which is averaged out in the structure that is given."]}, "run_times": {"this_calculation": ["r²SCAN single point (14 atoms, 72 k-points, spin-polarised, light settings): 29 s on 4 vCPUs (Intel Xeon).", "r²SCAN single point with exchange couplings, stopped by an error (14 atoms, 432 k-points, spin-polarised): 63 s on 32 vCPUs (AMD EPYC).", "Together these used 36 vCPU-minutes."]}}